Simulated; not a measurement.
{"formula": "CaYIn", "space_group": "P3m1", "property": "relaxed structure and formation energy", "method": {"name": "r²SCAN", "program": "dft", "known_error": "On alloys and other crystals with few anions or none in our tests, it missed measured formation enthalpies by 0.05 eV per atom and volumes by 1.5% on average. Its competing phases and elements may have used any of our builds. Put on one zero, their energies agreed within 0.13 meV per atom in nine of ten, but about one magnetic run in fifty ended in another state."}, "notes": ["A learned potential took the relaxation's first steps, and DFT finished it. No distortion of lower symmetry was looked for, except any that an order of spins or orbitals brings, so the crystal may be unstable against one.", "The hull is built from a list of measured and predicted phases of these elements, in the same method. Most of those were relaxed by a learned potential and then loosely by DFT, which in a few left the potential's cell as it was.", "In our tests the cohesive energies of 22 transition metals missed by 0.4 eV per atom on average, and a compound carries its elements' errors in proportion.", "The states at the Fermi level are averaged over about 0.1 eV.", "A label such as Ca1 counts that element's sites, in the structure's order.", "The formation energy is relative to fcc Ca, hcp Y (ferromagnetic in r²SCAN, unlike the real metal; the moments lower that metal by about 40 meV per Y atom) and tetragonal In."], "values": {"formation_energy_eV_per_atom": -0.477, "energy_above_hull_meV_per_atom": 36, "cohesive_energy_eV_per_atom": 3.34, "band_gap_eV": 0.0, "states_at_fermi_level_per_eV_per_atom": 0.19, "unenhanced_sommerfeld_coefficient_mJ_per_K2_per_mol_of_atoms": 0.44, "density_g_per_cm3": 4.57, "volume_Å3_per_atom": 29.51, "magnetic_order": "none", "dimensions_of_bonding": 3, "is_polar": true, "nearest_neighbours_Å": {"Y–In": 3.1, "Ca–In": 3.11, "Ca–Y": 3.52}, "neighbours": {"Ca1": "5 Y (1 at 3.52, 3 at 3.56 and 1 at 3.57 Å), 3 Ca at 3.53 Å and 6 In at 3.62 Å", "Ca2": "5 In (3 at 3.11, 1 at 3.53 and 1 at 3.56 Å), 3 Ca at 3.53 Å and 3 Y at 3.60 Å", "Y1": "6 In (3 at 3.51 and 3 at 3.53 Å), 5 Ca (1 at 3.52, 1 at 3.57 and 3 at 3.60 Å) and 3 Y at 3.60 Å", "Y2": "5 In (3 at 3.10, 1 at 3.47 and 1 at 3.62 Å), 3 Ca at 3.56 Å and 3 Y at 3.60 Å", "In1": "6 Y (3 at 3.10 and 3 at 3.53 Å) and 5 Ca (1 at 3.53, 1 at 3.56 and 3 at 3.62 Å)", "In2": "6 Ca (3 at 3.11 and 3 at 3.62 Å) and 5 Y (1 at 3.47, 3 at 3.51 and 1 at 3.62 Å)"}, "lowest_mixture_of_other_formulas": [{"formula": "Ca8In3", "space_group": "P-1", "share_of_atoms": 0.407, "formation_energy_eV_per_atom": -0.423, "structure_is_from": "the Materials Project"}, {"formula": "Y3In2", "space_group": "I4/mcm", "share_of_atoms": 0.37, "formation_energy_eV_per_atom": -0.592, "structure_is_by_analogy": true}, {"formula": "CaY3In2", "space_group": "Pmma", "share_of_atoms": 0.222, "formation_energy_eV_per_atom": -0.505, "structure_is_from": "Alexandria"}], "energy_above_that_mixture_meV_per_atom": 27}, "structure": {"cell": {"a": 5.368, "c": 7.094}, "sites": [["Ca", "1a", 0, 0, 0], ["Ca", "1b", "1/3", "2/3", 0.2374], ["Y", "1a", 0, 0, 0.4968], ["Y", "1c", "2/3", "1/3", 0.7538], ["In", "1b", "1/3", "2/3", 0.7357], ["In", "1c", "2/3", "1/3", 0.2647]], "relaxed_in": "r²SCAN", "before_relaxation": {"source": "a calculated one from the Alexandria database", "space_group": "P3m1", "cell": {"a": 5.399, "c": 7.055}, "sites": [["Ca", "1a", 0, 0, 0], ["Ca", "1b", "1/3", "2/3", 0.2359], ["Y", "1a", 0, 0, 0.4988], ["Y", "1c", "2/3", "1/3", 0.7567], ["In", "1b", "1/3", "2/3", 0.7343], ["In", "1c", "2/3", "1/3", 0.267]]}}, "notes_on_the_results": {"notes": ["The crystal lies 36 meV per atom above another structure of this formula, one from OQMD in space group P6_3/mmc. That structure has a formation energy of −0.513 eV per atom and 29.1 Å³ per atom, and is listed with 6 atoms in its primitive cell. On its own mesh of k-points, that structure's gap is zero in r²SCAN.", "No lower state came from starting with parallel or opposed spins.", "It has no gap, as the valence and conduction bands overlap, by at least 0.53 eV."]}, "run_times": {"relaxation_and_ground_state": ["The learned potential PET-MAD, first guess at the structure, which DFT may not use (6 atoms): 11 s on 4 vCPUs (AMD EPYC).", "r²SCAN single point, 8 runs: from 8 s (6 atoms, 240 k-points, light settings) to 24 s (12 atoms, 144 k-points, spin-polarised, light settings) on 4 vCPUs (AMD EPYC), summing to 1.8 min.", "r²SCAN single point, 2 runs (12 atoms, spin-polarised, light settings): 19 s (120 k-points) and 22 s (144 k-points) on 16 vCPUs (AMD EPYC).", "r²SCAN relaxation (6 atoms, 288 k-points, 5 steps): 18 s on 4 vCPUs (AMD EPYC).", "r²SCAN single point with band energies, 3 runs (6 atoms, 288 k-points): from 12 s (bands at 12 k-points) to 37 s (bands at 131 k-points) on 4 vCPUs (AMD EPYC), summing to 63 s.", "r²SCAN single point with band energies (6 atoms, 288 k-points, bands at 536 k-points): 18 s on 16 vCPUs (AMD EPYC).", "Together these used 29 vCPU-minutes."]}}